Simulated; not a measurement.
{"material": "Lu on ZnSe(001)", "family": "semiconductors under one contact", "design": {"semiconductor": "ZnSe", "face": "(001)", "contact": "Lu"}, "name": "Lu on ZnSe(001)", "semiconductor": "ZnSe", "semiconductor_face": "(001)", "contact": "Lu", "contact_structure": "hcp", "contact_space_group": "P6_3/mmc", "spin": "none, so any magnetic order is left out", "terminating_element": null, "segregated_element": null, "method": "Periodic cells of alternating semiconductor and contact, each with two interfaces and its own orientation of the contact, which takes the strain. The learned potential PET-MAD chose each cell's endings and arrangement. Our DFT code then relaxed all but the semiconductor's middle in r²SCAN (PAW, 480 eV). A barrier joins r²SCAN's Fermi level to the bulk's HSE06 band edges through the electrostatic potential in that middle, with spin–orbit coupling in the valence edge. It and the interface energy are means of the cell's two interfaces. The interface energy is against the bulk semiconductor and the strained contact, whose strain energy is the learned potential's, at the chemical potentials given, which are in the middle of any range that is left free, and against the pure element for any added atoms. That with no reservoir has each cell at the potentials that favour it least, of those that the two crystals allow. A relaxation has settled once its forces are under 0.12 eV/Å and the next step promises under 0.03 eV, or once they are under 0.35 eV/Å and two steps have gained under 0.03 eV.", "check_against_measurements": {"summary": "The calculated electron barriers were compared with 84 published values, for cleanly laid metals and a few silicides on 16 semiconductors, and their difference between two semiconductors under one contact was 0.42 eV off (root mean square), or 0.38 eV without two partly finished cases. Diamond, SiC, GaN and ZnO were then set aside, as their barriers had been 0.6 to 1.2 eV off in separate checks of changing the contact, and on the other eleven it was 0.30 eV off, against 0.58 eV for predicting none, with barriers that were 0.16 eV too low on average, and nearly 0.4 eV on ZnS, ZnTe and CdTe. The difference between two contacts on one III–V crystal was worse than predicting none, and so was that between two nitrides or other such compounds on Si or Ge. On Ge, counting a later comparison, six of the seven contacts that were calculated under 0.35 eV measure 0.49 to 0.60. The ordered alloys, InAs, GaSb, AlSb, AlP, BP, BAs, BeTe, CdSe, the polar faces of CdS, compound contacts on any of these but Si and Ge, hole barriers, interface energies and the effect of changing the face are unchecked.", "properties": {"electron barrier": {"bar": "missed, with an error in a change of 0.42 eV, against a bar of 0.40 and 1.50 for predicting no change, once two partly finished cases are counted", "least_change_taken_as_resolved": "0.45 eV"}}, "failed": {"a barrier's change between two contacts on one III–V crystal": "an error in a change of 0.22 eV, against a bar of 0.40 and 0.17 for predicting no change", "a barrier's change between two nitrides or other such compounds on Si or Ge": "an error in a change of 0.36 eV, against a bar of 0.40 and 0.26 for predicting no change"}}, "known_limit": "Where our DFT code holds a lanthanide's 4f shell in the core, it uses pslibrary's PAW files with an added f projector. That projector was set by agreement with VASP, so a repeat in VASP isn't wholly independent.", "notes": ["the 4f electrons of Lu are held in the core, as for a trivalent atom", "every interface is clean and at 0 K; the search lets the outer 3 to 4 Å of each crystal mix, which for a reactive metal can take up most or all of the contact, as that may be only 11 Å thick", "the search is short and can miss the lowest arrangement, and the barriers have no image lowering or band bending", "the k-mesh is shifted to leave out the zone's centre, so states at a band's very edge aren't sampled; a negative barrier means that the Fermi level lies in the band, and its size is rough", "VASP supplied the band edges' small steps from the k-mesh to the true extrema, and the spin–orbit shift"], "caution": "Some of these results are doubtful; see the notes after them.", "electron_barrier_eV": 0.66, "hole_barrier_eV": 1.63, "hse06_band_gap_eV": 2.29, "interface_energy_J_per_m2": -2.99, "interface_energy_with_no_reservoir_J_per_m2": -2.21, "values_are": "means over the cells", "cells_without_a_result": 0, "barrier_standard_error_eV": 0.18, "barrier_standard_error_is": "from these cells' scatter", "chemical_potentials_against_the_elements_eV": {"Zn": -0.85, "Se": -0.85, "Lu": 0.0}, "cells": [{"contact_face": "(10-10)", "contact_strains_percent": [3.6, -3.4], "area_angstrom2": 96.3, "formula": "Lu43Se58Zn48", "electron_barrier_eV": 0.48, "hole_barrier_eV": 1.81, "interface_energy_J_per_m2": -3.1, "rough_electron_barriers_at_the_semiconductors_upper_and_lower_faces_from_the_field_in_its_middle_eV": [0.6, 0.36], "k_mesh": [6, 2, 1], "largest_force_eV_per_angstrom": 0.099, "relaxation_settled": true, "thickest_mixed_layer_angstrom": 6.4, "contact_atoms": 43, "contact_atoms_over_3.6_angstrom_from_the_semiconductors": 4, "structure_from_the_learned_potential": {"lattice_angstrom": [[4.007, 4.007, 0.0], [-12.022, 12.022, 0.0], [1.539, 0.681, 37.052]], "species": ["Lu", "Lu", "Lu", "Lu", "Lu", "Zn", "Se", "Se", "Se", "Lu", "Zn", "Lu", "Se", "Zn", "Zn", "Lu", "Se", "Se", "Lu", "Lu", "Zn", "Lu", "Se", "Lu", "Se", "Lu", "Zn", "Lu", "Se", "Se", "Se", "Se", "Se", "Se", "Zn", "Zn", "Zn", "Zn", "Zn", "Zn", "Se", "Se", "Se", "Se", "Se", "Se", "Zn", "Zn", "Zn", "Zn", "Zn", "Zn", "Se", "Se", "Se", "Se", "Se", "Se", "Zn", "Zn", "Zn", "Zn", "Zn", "Zn", "Se", "Se", "Se", "Se", "Se", "Se", "Zn", "Zn", "Zn", "Zn", "Zn", "Zn", "Se", "Se", "Se", "Se", "Se", "Se", "Zn", "Zn", "Zn", "Zn", "Zn", "Zn", "Se", "Se", "Se", "Se", "Se", "Se", "Zn", "Zn", "Zn", "Zn", "Zn", "Zn", "Se", "Se", "Se", "Se", "Se", "Se", "Lu", "Zn", "Lu", "Lu", "Lu", "Se", "Se", "Se", "Se", "Se", "Zn", "Zn", "Lu", "Lu", "Lu", "Zn", "Se", "Se", "Lu", "Lu", "Se", "Lu", "Zn", "Lu", "Zn", "Lu", "Lu", "Lu", "Lu", "Lu", "Lu", "Lu", "Lu", "Lu", "Lu", "Lu", "Lu", "Lu", "Lu", "Lu", "Lu", "Lu", "Lu"], "cartesian_positions_angstrom": [[-0.967, 3.98, -16.104], [-5.474, 9.06, -15.827], [-8.116, 11.261, -15.649], [1.489, 1.708, -15.981], [-3.485, 6.274, -15.444], [-1.843, 8.429, -14.494], [-10.553, 11.542, -14.257], [-5.683, 11.693, -14.419], [1.478, 4.003, -14.366], [-3.073, 10.851, -13.926], [-8.333, 13.689, -13.803], [0.136, 6.4, -13.954], [-2.146, 4.541, -13.703], [-4.297, 8.06, -13.405], [-4.237, 6.066, -11.827], [-10.044, 12.152, -11.552], [-0.096, 2.018, -11.498], [-7.991, 10.021, -11.708], [-2.113, 8.002, -11.324], [-6.059, 12.049, -11.595], [-8.004, 14.083, -11.432], [1.947, 3.997, -11.326], [-3.946, 10.209, -11.265], [-5.989, 8.275, -11.019], [-0.01, 6.061, -11.181], [-1.965, 3.967, -11.055], [-6.527, 14.056, -9.497], [-4.021, 5.992, -8.93], [-2.03, 8.021, -8.489], [-9.982, 12.186, -8.631], [2.01, 4.025, -8.623], [-6.002, 11.885, -8.628], [-5.921, 7.974, -8.358], [-2.086, 4.093, -8.366], [-0.029, 0.022, -7.203], [0.131, 3.889, -7.161], [-8.02, 12.048, -7.152], [-4.088, 12.112, -7.132], [-0.022, 7.734, -6.947], [-3.984, 8.23, -6.887], [-8.011, 10.059, -5.704], [-7.999, 14.049, -5.722], [-4.012, 5.991, -5.75], [-4.001, 10.179, -5.607], [-0.007, 1.964, -5.688], [-0.01, 5.831, -5.609], [-2.004, 10.018, -4.25], [-6.011, 10.018, -4.25], [2.004, 6.011, -4.25], [-2.004, 6.011, -4.25], [-6.011, 14.025, -4.25], [2.004, 2.004, -4.25], [-6.011, 8.014, -2.834], [-6.011, 12.022, -2.834], [-2.004, 4.007, -2.834], [-2.004, 8.014, -2.834], [-10.018, 12.022, -2.834], [2.004, 4.007, -2.834], [0.0, 8.014, -1.417], [-4.007, 8.014, -1.417], [4.007, 4.007, -1.417], [0.0, 4.007, -1.417], [-4.007, 12.022, -1.417], [-8.014, 12.022, -1.417], [-4.007, 6.011, 0.0], [-4.007, 10.018, 0.0], [0.0, 2.004, 0.0], [0.0, 6.011, 0.0], [-8.014, 10.018, 0.0], [-8.014, 14.025, 0.0], [2.004, 6.011, 1.417], [-2.004, 6.011, 1.417], [-6.011, 14.025, 1.417], [2.004, 2.004, 1.417], [-2.004, 10.018, 1.417], [-6.011, 10.018, 1.417], [-2.004, 4.007, 2.834], [-2.004, 8.014, 2.834], [-10.018, 12.022, 2.834], [2.004, 4.007, 2.834], [-6.011, 8.014, 2.834], [-6.011, 12.022, 2.834], [4.007, 4.007, 4.25], [0.0, 4.007, 4.25], [-4.007, 12.022, 4.25], [-8.014, 12.022, 4.25], [0.0, 8.014, 4.25], [-4.007, 8.014, 4.25], [-0.116, 1.987, 5.625], [-0.004, 6.011, 5.691], [-7.896, 10.022, 5.606], [-8.022, 14.023, 5.745], [-4.032, 6.015, 5.67], [-3.984, 10.03, 5.722], [-10.207, 13.901, 6.983], [-9.819, 10.082, 6.97], [-2.036, 6.068, 7.042], [1.97, 5.951, 7.134], [-5.983, 6.044, 7.143], [-5.995, 10.005, 7.138], [-1.978, 4.06, 8.43], [-6.094, 12.142, 8.433], [2.007, 3.817, 8.516], [-5.94, 8.029, 8.604], [-10.024, 11.978, 8.55], [-2.077, 8.012, 8.608], [-8.029, 13.973, 9.245], [-4.128, 11.653, 9.877], [-0.058, 3.901, 10.491], [-3.959, 4.041, 10.438], [-3.924, 8.444, 10.686], [-7.63, 9.916, 11.02], [-2.115, 2.072, 11.065], [-5.586, 6.076, 11.494], [1.519, 1.816, 11.699], [-7.045, 14.138, 11.866], [-1.968, 5.85, 11.791], [-5.699, 11.052, 11.884], [3.178, 4.12, 12.382], [-8.694, 11.851, 12.629], [-7.268, 7.841, 12.834], [-1.391, 7.814, 13.081], [-4.815, 9.023, 13.501], [0.133, 4.531, 13.375], [-2.351, 3.266, 13.597], [-4.063, 6.271, 13.826], [-8.4, 9.61, 14.66], [-7.215, 14.456, 14.888], [-1.145, 0.619, 15.227], [-5.903, 11.188, 15.101], [-8.841, 12.268, 15.52], [1.173, 2.18, 14.623], [-0.926, 6.137, 15.349], [-2.89, 8.974, 15.433], [-11.003, 12.366, 17.556], [-1.52, 2.821, 17.09], [-3.805, 5.202, 16.936], [-6.051, 7.794, 16.723], [-8.598, 9.961, 17.415], [1.797, 3.575, 18.004], [-0.739, 5.963, 18.431], [-2.844, 8.348, 18.43], [-5.138, 10.718, 18.294], [-7.689, 13.037, 18.23], [-0.37, 1.691, 20.119], [-2.851, 3.981, 19.961], [-4.918, 6.476, 19.94], [-7.116, 8.776, 20.066], [-9.803, 11.053, 20.386]]}, "structure_relaxed_in_r2scan": {"lattice_angstrom": [[4.007, 4.007, 0.0], [-12.022, 12.022, 0.0], [1.395, 1.177, 37.154]], "species": ["Lu", "Lu", "Lu", "Lu", "Lu", "Zn", "Se", "Se", "Se", "Lu", "Zn", "Lu", "Se", "Zn", "Zn", "Lu", "Se", "Se", "Lu", "Lu", "Zn", "Lu", "Se", "Lu", "Se", "Lu", "Zn", "Lu", "Se", "Se", "Se", "Se", "Se", "Se", "Zn", "Zn", "Zn", "Zn", "Zn", "Zn", "Se", "Se", "Se", "Se", "Se", "Se", "Zn", "Zn", "Zn", "Zn", "Zn", "Zn", "Se", "Se", "Se", "Se", "Se", "Se", "Zn", "Zn", "Zn", "Zn", "Zn", "Zn", "Se", "Se", "Se", "Se", "Se", "Se", "Zn", "Zn", "Zn", "Zn", "Zn", "Zn", "Se", "Se", "Se", "Se", "Se", "Se", "Zn", "Zn", "Zn", "Zn", "Zn", "Zn", "Se", "Se", "Se", "Se", "Se", "Se", "Zn", "Zn", "Zn", "Zn", "Zn", "Zn", "Se", "Se", "Se", "Se", "Se", "Se", "Lu", "Zn", "Lu", "Lu", "Lu", "Se", "Se", "Se", "Se", "Se", "Zn", "Zn", "Lu", "Lu", "Lu", "Zn", "Se", "Se", "Lu", "Lu", "Se", "Lu", "Zn", "Lu", "Zn", "Lu", "Lu", "Lu", "Lu", "Lu", "Lu", "Lu", "Lu", "Lu", "Lu", "Lu", "Lu", "Lu", "Lu", "Lu", "Lu", "Lu", "Lu"], "cartesian_positions_angstrom": [[-0.831, 3.591, -16.056], [-5.212, 8.855, -15.92], [-8.167, 10.616, -14.635], [1.572, 1.19, -15.829], [-3.658, 5.586, -15.412], [-2.168, 8.055, -15.064], [-10.806, 11.26, -13.862], [-5.589, 11.829, -14.428], [1.533, 3.745, -14.317], [-2.961, 10.697, -14.112], [-8.499, 13.377, -13.676], [-0.057, 6.124, -14.026], [-2.073, 4.005, -13.745], [-4.221, 7.698, -13.527], [-4.067, 6.117, -11.677], [-10.048, 12.286, -11.376], [-0.123, 2.058, -11.256], [-7.928, 10.134, -11.712], [-2.06, 8.141, -11.342], [-5.943, 12.128, -11.63], [-7.995, 14.175, -11.451], [1.895, 4.04, -11.238], [-3.865, 10.352, -11.347], [-5.868, 8.322, -11.198], [-0.076, 6.015, -11.243], [-2.065, 3.98, -11.078], [-6.532, 14.127, -9.507], [-4.032, 6.086, -8.926], [-2.03, 8.097, -8.488], [-9.959, 12.22, -8.531], [1.982, 4.042, -8.543], [-5.984, 11.959, -8.646], [-5.908, 8.115, -8.465], [-2.11, 4.154, -8.369], [-0.05, 0.057, -7.181], [0.056, 3.929, -7.163], [-7.967, 12.066, -7.121], [-4.017, 12.16, -7.202], [-0.042, 7.782, -6.969], [-4.005, 8.319, -6.942], [-8.003, 10.071, -5.688], [-7.994, 14.07, -5.694], [-4.026, 6.058, -5.743], [-4.003, 10.235, -5.607], [-0.008, 1.995, -5.661], [-0.012, 5.883, -5.601], [-2.004, 10.018, -4.25], [-6.011, 10.018, -4.25], [2.004, 6.011, -4.25], [-2.004, 6.011, -4.25], [-6.011, 14.025, -4.25], [2.004, 2.004, -4.25], [-6.011, 8.014, -2.834], [-6.011, 12.022, -2.834], [-2.004, 4.007, -2.834], [-2.004, 8.014, -2.834], [-10.018, 12.022, -2.834], [2.004, 4.007, -2.834], [0.0, 8.014, -1.417], [-4.007, 8.014, -1.417], [4.007, 4.007, -1.417], [0.0, 4.007, -1.417], [-4.007, 12.022, -1.417], [-8.014, 12.022, -1.417], [-4.007, 6.011, 0.0], [-4.007, 10.018, 0.0], [0.0, 2.004, 0.0], [0.0, 6.011, 0.0], [-8.014, 10.018, 0.0], [-8.014, 14.025, 0.0], [2.004, 6.011, 1.417], [-2.004, 6.011, 1.417], [-6.011, 14.025, 1.417], [2.004, 2.004, 1.417], [-2.004, 10.018, 1.417], [-6.011, 10.018, 1.417], [-2.004, 4.007, 2.834], [-2.004, 8.014, 2.834], [-10.018, 12.022, 2.834], [2.004, 4.007, 2.834], [-6.011, 8.014, 2.834], [-6.011, 12.022, 2.834], [4.007, 4.007, 4.25], [0.0, 4.007, 4.25], [-4.007, 12.022, 4.25], [-8.014, 12.022, 4.25], [0.0, 8.014, 4.25], [-4.007, 8.014, 4.25], [-0.104, 1.989, 5.616], [0.003, 6.009, 5.682], [-7.964, 10.027, 5.613], [-8.05, 14.024, 5.682], [-4.032, 6.014, 5.658], [-4.019, 10.038, 5.707], [-10.196, 13.882, 6.997], [-9.908, 10.117, 6.998], [-2.032, 6.035, 7.056], [1.987, 5.952, 7.153], [-6.002, 6.07, 7.133], [-6.053, 10.064, 7.145], [-1.936, 4.044, 8.458], [-6.186, 12.191, 8.445], [2.032, 3.808, 8.497], [-6.012, 8.069, 8.567], [-10.11, 11.982, 8.57], [-2.046, 8.015, 8.541], [-8.189, 13.877, 9.485], [-4.244, 11.705, 9.904], [0.049, 3.882, 10.508], [-3.947, 3.948, 10.433], [-3.958, 8.5, 10.528], [-7.64, 9.985, 11.045], [-1.965, 2.058, 11.082], [-5.581, 6.022, 11.351], [1.696, 1.808, 11.686], [-6.971, 14.202, 12.011], [-1.831, 5.848, 11.642], [-5.753, 11.175, 11.941], [3.21, 4.121, 12.55], [-8.628, 11.85, 12.818], [-7.205, 7.81, 12.706], [-1.35, 7.761, 13.071], [-4.704, 8.982, 13.345], [0.27, 4.452, 13.387], [-2.288, 3.334, 13.568], [-3.973, 6.205, 13.577], [-8.21, 9.562, 14.658], [-7.107, 14.49, 15.016], [-1.022, 0.538, 15.343], [-5.76, 11.167, 15.05], [-8.768, 12.352, 15.842], [1.265, 2.189, 14.806], [-0.819, 6.141, 15.352], [-2.938, 8.869, 15.507], [-10.92, 12.156, 17.924], [-1.627, 2.597, 17.128], [-3.709, 5.369, 16.762], [-6.075, 7.928, 16.21], [-8.679, 9.755, 17.404], [1.9, 3.347, 18.228], [-0.795, 5.441, 18.447], [-2.315, 8.123, 18.614], [-4.592, 10.418, 18.087], [-7.497, 12.572, 18.777], [-0.523, 1.844, 20.253], [-3.267, 3.972, 19.912], [-5.089, 6.987, 19.527], [-7.063, 9.279, 20.144], [-9.805, 10.93, 20.822]]}}, {"contact_face": "(0001)", "contact_strains_percent": [-3.4, -7.0], "area_angstrom2": 48.2, "formula": "Lu23Se30Zn24", "electron_barrier_eV": 0.85, "hole_barrier_eV": 1.44, "interface_energy_J_per_m2": -2.88, "rough_electron_barriers_at_the_semiconductors_upper_and_lower_faces_from_the_field_in_its_middle_eV": [0.77, 0.92], "k_mesh": [6, 4, 1], "largest_force_eV_per_angstrom": 0.082, "relaxation_settled": true, "thickest_mixed_layer_angstrom": 4.2, "contact_atoms": 23, "contact_atoms_over_3.6_angstrom_from_the_semiconductors": 5, "structure_from_the_learned_potential": {"lattice_angstrom": [[4.007, 4.007, 0.0], [-8.015, 4.007, 0.0], [-1.796, -2.56, 38.388]], "species": ["Lu", "Lu", "Lu", "Lu", "Se", "Se", "Lu", "Lu", "Se", "Lu", "Zn", "Se", "Se", "Lu", "Zn", "Zn", "Se", "Se", "Se", "Zn", "Zn", "Zn", "Se", "Se", "Se", "Zn", "Zn", "Zn", "Se", "Se", "Se", "Zn", "Zn", "Zn", "Se", "Se", "Se", "Zn", "Zn", "Zn", "Se", "Se", "Se", "Zn", "Zn", "Zn", "Se", "Se", "Se", "Zn", "Zn", "Zn", "Se", "Se", "Se", "Lu", "Lu", "Zn", "Se", "Se", "Zn", "Lu", "Lu", "Lu", "Zn", "Se", "Se", "Lu", "Lu", "Lu", "Lu", "Lu", "Lu", "Lu", "Lu", "Lu", "Lu"], "cartesian_positions_angstrom": [[1.065, 4.482, -16.654], [-4.601, 6.113, -16.448], [-5.252, 2.769, -16.41], [-2.265, 3.639, -15.756], [1.551, 2.675, -14.506], [-2.887, 6.625, -14.127], [-0.583, 0.905, -13.844], [0.005, 5.4, -13.566], [-1.876, 3.374, -12.987], [-4.691, 4.87, -12.74], [1.549, 3.559, -11.847], [0.672, 1.275, -11.37], [-4.619, 2.571, -11.194], [-1.943, 2.076, -10.459], [-2.75, 6.076, -9.956], [-5.199, 5.857, -9.785], [2.017, 4.007, -8.625], [-2.004, 4.015, -8.558], [-6.031, 3.981, -8.388], [0.013, 4.012, -7.138], [-4.006, 3.951, -7.05], [-0.019, 0.059, -7.046], [-4.012, 6.014, -5.687], [-0.013, 2.051, -5.668], [0.015, 5.966, -5.663], [-2.004, 2.004, -4.25], [-2.004, 6.011, -4.25], [2.004, 2.004, -4.25], [-2.004, 4.007, -2.834], [-6.011, 4.007, -2.834], [2.004, 4.007, -2.834], [0.0, 0.0, -1.417], [0.0, 4.007, -1.417], [-4.007, 4.007, -1.417], [0.0, 2.004, 0.0], [0.0, 6.011, 0.0], [-4.007, 6.011, 0.0], [-2.004, 6.011, 1.417], [2.004, 2.004, 1.417], [-2.004, 2.004, 1.417], [-6.011, 4.007, 2.834], [2.004, 4.007, 2.834], [-2.004, 4.007, 2.834], [0.0, 4.007, 4.25], [-4.007, 4.007, 4.25], [-8.014, 4.007, 4.25], [0.003, 6.003, 5.682], [-3.998, 6.007, 5.675], [-0.023, 2.013, 5.673], [1.994, 2.087, 7.03], [-1.995, 5.91, 7.076], [-2.014, 2.021, 7.113], [-6.004, 4.015, 8.364], [1.956, 4.042, 8.541], [-1.93, 3.953, 8.627], [0.044, 0.156, 10.299], [-4.064, 4.005, 10.34], [0.221, 4.113, 10.669], [-5.688, 5.966, 11.343], [-2.244, 6.251, 11.4], [-1.861, 2.279, 11.374], [0.226, 2.172, 13.253], [-0.117, 5.877, 13.22], [-3.986, 6.061, 13.573], [-2.071, 3.789, 14.058], [2.075, 4.09, 14.145], [-6.056, 4.193, 14.445], [-3.77, 3.753, 16.356], [-1.261, 1.414, 16.443], [2.007, 2.184, 16.534], [-0.328, 4.441, 16.321], [-2.744, 6.707, 16.712], [0.562, 0.736, 19.038], [-4.347, 5.595, 19.448], [-1.839, 3.269, 19.004], [1.365, 3.964, 19.498], [-0.91, 6.294, 19.461]]}, "structure_relaxed_in_r2scan": {"lattice_angstrom": [[4.007, 4.007, 0.0], [-8.015, 4.007, 0.0], [-1.814, -2.541, 38.431]], "species": ["Lu", "Lu", "Lu", "Lu", "Se", "Se", "Lu", "Lu", "Se", "Lu", "Zn", "Se", "Se", "Lu", "Zn", "Zn", "Se", "Se", "Se", "Zn", "Zn", "Zn", "Se", "Se", "Se", "Zn", "Zn", "Zn", "Se", "Se", "Se", "Zn", "Zn", "Zn", "Se", "Se", "Se", "Zn", "Zn", "Zn", "Se", "Se", "Se", "Zn", "Zn", "Zn", "Se", "Se", "Se", "Zn", "Zn", "Zn", "Se", "Se", "Se", "Lu", "Lu", "Zn", "Se", "Se", "Zn", "Lu", "Lu", "Lu", "Zn", "Se", "Se", "Lu", "Lu", "Lu", "Lu", "Lu", "Lu", "Lu", "Lu", "Lu", "Lu"], "cartesian_positions_angstrom": [[0.986, 4.389, -16.635], [-4.618, 6.068, -16.443], [-5.301, 2.714, -16.36], [-2.328, 3.625, -15.77], [1.589, 2.725, -14.437], [-2.887, 6.624, -14.071], [-0.582, 0.92, -13.813], [0.004, 5.339, -13.529], [-1.914, 3.364, -12.994], [-4.809, 4.794, -12.883], [1.671, 3.521, -11.796], [0.667, 1.281, -11.35], [-4.602, 2.58, -11.183], [-1.928, 2.101, -10.467], [-2.692, 6.119, -9.915], [-5.143, 5.871, -9.826], [2.026, 4.019, -8.632], [-2.006, 4.031, -8.55], [-6.013, 4.018, -8.37], [0.024, 4.016, -7.163], [-3.993, 3.948, -7.044], [-0.023, 0.075, -7.057], [-4.01, 6.022, -5.681], [-0.012, 2.06, -5.66], [0.018, 5.964, -5.656], [-2.004, 2.004, -4.25], [-2.004, 6.011, -4.25], [2.004, 2.004, -4.25], [-2.004, 4.007, -2.834], [-6.011, 4.007, -2.834], [2.004, 4.007, -2.834], [0.0, 0.0, -1.417], [0.0, 4.007, -1.417], [-4.007, 4.007, -1.417], [0.0, 2.004, 0.0], [0.0, 6.011, 0.0], [-4.007, 6.011, 0.0], [-2.004, 6.011, 1.417], [2.004, 2.004, 1.417], [-2.004, 2.004, 1.417], [-6.011, 4.007, 2.834], [2.004, 4.007, 2.834], [-2.004, 4.007, 2.834], [0.0, 4.007, 4.25], [-4.007, 4.007, 4.25], [-8.014, 4.007, 4.25], [0.008, 6.003, 5.67], [-3.992, 6.007, 5.66], [-0.024, 2.01, 5.662], [2.0, 2.088, 7.029], [-1.993, 5.9, 7.082], [-2.013, 2.017, 7.127], [-5.981, 4.011, 8.345], [1.936, 4.027, 8.533], [-1.918, 3.957, 8.624], [0.045, 0.11, 10.256], [-4.051, 3.979, 10.324], [0.199, 4.157, 10.713], [-5.681, 5.926, 11.335], [-2.26, 6.265, 11.388], [-1.881, 2.198, 11.38], [0.243, 2.188, 13.224], [-0.168, 5.857, 13.232], [-4.003, 6.03, 13.568], [-2.082, 3.745, 14.023], [2.029, 4.028, 14.204], [-6.055, 4.173, 14.435], [-3.739, 3.788, 16.339], [-1.28, 1.421, 16.438], [1.968, 2.141, 16.533], [-0.343, 4.432, 16.246], [-2.761, 6.732, 16.723], [0.598, 0.768, 19.086], [-4.342, 5.649, 19.515], [-1.822, 3.408, 19.03], [1.384, 4.009, 19.452], [-0.861, 6.393, 19.496]]}}], "notes_on_the_results": {"notes": ["in cells 1 and 2 the two interfaces together are rich in the semiconductor's anions, as the search could choose among a face's endings and add atoms; a real contact with fewer to draw on could have another barrier", "in all of its cells the two crystals have mixed, so the interface isn't abrupt: the barrier there is that of the mixed layer found, and not of the contact's own crystal and face, and the interface energy includes the heat of that reaction, as far as this thin cell and short search let it go", "the search could add or remove atoms at the chemical potentials given, as if from a reservoir, and the interface energy includes what that gained; had the two crystals been their only source, with pure elements left over, the same cells would give −2.21 J/m², or less if those elements reacted in turn", "in cell 1 the thin contact has sheared, changed its structure or lost its order, as most atoms in its middle have left its crystal's sites, and the interface energy includes what that gained", "the calculated gap is 0.2 to 0.4 eV narrower than the measured one"]}, "run_times": ["structure search with the learned potential PET-MAD, 3 runs (77 to 152 atoms): 246 to 635 s each on 16 vCPUs (AMD EPYC, Intel Xeon).", "r²SCAN relaxation in our DFT code, 2 runs (77 to 149 atoms): 237 to 3,776 s each on 16 vCPUs (AMD EPYC).", "r²SCAN single point in our DFT code (149 atoms): 693 s on 60 vCPUs (AMD EPYC).", "r²SCAN single point in our DFT code (77 atoms): 714 s on 16 vCPUs (Intel Xeon)."]}